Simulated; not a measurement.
{"formula": "Ca2Ir2In3", "space_group": "C2/m", "property": "Mössbauer parameters", "of": {"nucleus": "193Ir"}, "method": {"name": "r²SCAN", "program": "dft", "known_error": "These runs use's own PAW data, which differ from the ground state's."}, "notes": ["Spin–orbit coupling is left out, which can move the gradients at and beside Ir and In. In our tests it moved some heavy elements' by next to nothing, and Bi's in Bi₂Se₃ by over half."], "values": {"sites": {"Ir": {"isomer_shift_mm_per_s": 0.05, "quadrupole_splitting_mm_per_s": -3.47, "Vzz_1e21_V_per_m2": -20.7, "asymmetry": 0.74, "Vzz_axis": "towards a neighbouring In"}}}, "structure": {"cell": {"a": 10.438, "b": 4.288, "c": 7.581, "beta": 113.21}, "sites": [["Ca", "4i", 0.3491, 0, 0.2122], ["Ir", "4i", 0.3699, 0, 0.7965], ["In", "2a", 0, 0, 0], ["In", "4i", 0.1367, 0, 0.4506]], "relaxed_in": "r²SCAN", "starting_structure": "a calculated one from the Open Quantum Materials Database"}, "ground_state": {"method": "r²SCAN", "program": "dft", "energy_above_hull_meV_per_atom": 36, "magnetic_order": "none"}, "notes_on_the_results": {"notes": ["The parameters are for atoms at rest. Velocities are for the γ ray of 73 keV. The splitting has the sign of eQVzz, for the ground level's tabulated quadrupole moment Q of +751 mb (Stone, IAEA, INDC(NDS)-0833, 2021).", "By Löwdin's projections in the DFT code, Ir's d orbitals hold 8.29 electrons, and dxy + dx²−y² − (dxz + dyz)/2 − dz² is +0.11, with z along the axis of Vzz. These counts move charge from anions to cations, so they compare only between sites with like neighbours, and to about 0.03 electron. A positive imbalance makes Vzz more positive, but uneven p orbitals, which aren't counted, often outweigh it.", "The isomer shift is against Ir metal, from the density at the nucleus by a straight line that is fitted to the measured shifts of 7 sites. So few sites make the known error itself unsure, and five of them are complex ions, which we calculated in salts of our own choice."]}, "run_times": {"this_property": ["r²SCAN single point with electric field gradients (7 atoms, 2,800 k-points): 98 s on 16 vCPUs (Intel Xeon).", "r²SCAN single point with electric field gradients on a coarser k-mesh as a check (7 atoms, 1,323 k-points): 2.0 min on 4 vCPUs (Intel Xeon).", "r²SCAN single point (7 atoms, 576 k-points): 10 s on 16 vCPUs (AMD EPYC).", "Together these used 37 vCPU-minutes."]}}